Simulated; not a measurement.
{"formula": "AgCoScCl6", "space_group": "P-31c", "property": "refractive index and optical absorption", "method": {"name": "r²SCAN+U by independent particles, moved to HSE06's gap, without excitons, local fields, phonons or spin–orbit coupling", "program": "dft", "known_error": "We have no test on magnets, and in our tests on 54 other crystals with direct gaps over 1.2 eV, it missed the refractive index measured below the gap by 3% on average."}, "notes": ["In a magnet one shift for all transitions is crude, and those within an ion's own shell, which colour many such crystals, are missing.", "The onsets share the error of HSE06's gap. In our tests on 44 magnetic insulators of 3d metals, HSE06 missed the measured gap, mostly an edge of absorption, by 0.7 eV on average, and was usually too wide.", "The remaining notes are on the crystal's structure and ground state.", "In our tests on five chlorides and bromides, the gap in r²SCAN with a U was up to 1.5 eV too narrow.", "r²SCAN+U can choose the wrong magnetic order, or give one to a crystal that really has none."], "caution": "The crystal's structure or ground state is in some doubt; see the notes after the results.", "values": {"refractive_index_at_long_wavelengths": 1.9, "electronic_permittivity": 3.6, "refractive_index_at_589_nm": 1.94, "refractive_index_at_589_nm_by_polarisation": {"across c": 1.95, "along c": 1.93}, "birefringence_at_long_wavelengths": 0.017, "birefringence_at_589_nm": 0.016, "abbe_number": 27, "onset_of_direct_absorption_at_1_per_μm_eV": 3.85, "onset_above_band_gap_eV": 0.04, "onset_of_direct_absorption_at_10_per_μm_eV": 4.65, "direct_absorption_at_589_nm_per_μm": 0, "efficiency_of_an_ideal_solar_cell_0.5_μm_thick_by_direct_absorption_percent": 0.1}, "structure": {"cell": {"a": 6.341, "c": 11.955}, "sites": [["Ag", "2b", 0, 0, 0], ["Co", "2c", "1/3", "2/3", 0.25], ["Sc", "2d", "2/3", "1/3", 0.25], ["Cl", "12i", 0.0041, 0.357, 0.1336]], "relaxed_in": "r²SCAN+U (U = 2.3 eV on Co)", "starting_structure": "a calculated one from the Alexandria database"}, "ground_state": {"method": "r²SCAN+U", "program": "dft", "energy_above_hull_meV_per_atom": 12, "magnetic_order": "antiferromagnetic", "kind_of_order_is_decided_in_this_method": false}, "notes_on_the_results": {"notes": ["Every transition is moved up by 1.22 eV, which makes the least direct gap 3.82 eV, as in HSE06. That is also its band gap, to within 0.02 eV.", "The transition across r²SCAN+U's least direct gap, at M, is weak: its Kane energy 2|p|²/m is 0.02 eV, as a mean over polarisations (0.01 across c and 0.06 along c). No transition at that point up to 3.0 eV higher has a mean Kane energy of 1 eV.", "Some polarisation reaches 1 per μm at 3.82 eV, and at 3.93 eV all of them do, a spread of 0.11 eV. By axis, it is first reached at 3.93 eV across c and 3.82 eV along c.", "Up to 11 eV, the mean ε₂, smoothed by 0.1 eV, has peaks of 2.3 at 4.9 eV, 3.0 at 6.3 eV, 3.3 at 7.0 eV and 3.5 at 8.4 eV.", "The remaining notes are on the crystal's structure and ground state.", "The magnetic order is undecided, since the lowest states are too close to rank with confidence."]}, "run_times": {"this_property": ["HSE06 single point with band energies (18 atoms, 32 k-points, bands at 3 k-points, spin-polarised): 2.0 min on 16 vCPUs (Intel Xeon).", "r²SCAN+U single point with independent-particle optics (18 atoms, 144 k-points, 187 bands, k·p interpolation between the k-points, spin-polarised): 2.4 min on 16 vCPUs (Intel Xeon).", "r²SCAN+U single point with independent-particle optics (18 atoms, 144 k-points, 1 k-point for the optics, 55 empty bands, spin-polarised): 31 s on 16 vCPUs (AMD EPYC).", "Together these used 78 vCPU-minutes."]}}